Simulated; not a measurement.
{"formula": "PuPb3", "space_group": "Pm-3m", "property": "optical response and colour of a metal", "method": {"name": "r²SCAN", "program": "dft", "known_error": "In our tests on 21 metals, its reflectance near 633 nm missed the measured one by 4 percentage points in the median, but by 19 to 28 in copper, TiN and AuAl₂, and in an earlier test by 38 in VN."}, "notes": ["The spectrum is that of independent particles, without local fields or spin–orbit coupling. The free electrons' damping isn't calculated, but taken as 0.1 eV. The transitions between bands are smeared by 0.1 eV, and their lifetimes, which would smooth peaks and dips, are left out.", "A reflectance is a flat surface's at normal incidence, and the colour is that of its mirror reflection in daylight. They and ε are means over polarisations. The film is free-standing and has that mean ε, and the sunlight is AM1.5G. The sphere is far smaller than the wavelength, and a value for a range is a mean over photon energy.", "The lowest plasmon is taken as the first energy at which ε₁ rises through zero with an ε₂ under 2, or under 5 if that zero is sharp. The strongest peak of energy loss can lie far higher. Over 8 eV ε₁ often grazes zero, so the plasmon can be many eV wide, and another zero could have counted. Its energy hasn't been tested against measurement.", "The remaining notes are on the crystal's structure and ground state.", "A partly filled 5f shell has several states in r²SCAN, and a calculation can end in one that is up to 0.1 eV per atom above the lowest, with another gap and another ranking of the magnetic orders. In our tests, r²SCAN's volumes for metals with moments on plutonium ran from 6% too small to 10% too large.", "The ground state's moments on plutonium are the spins alone, without the orbital moments that spin–orbit coupling brings. The real moments on plutonium, and their order, may be quite different, and in many such metals they vanish.", "DFT can miss strong correlation in the 5f bands of plutonium, so the real states at the Fermi level may be quite different.", "r²SCAN can give a metal moments that are too large, or that the real one lacks, and can choose the wrong order."], "caution": "Some of these results are doubtful; see the notes after them.", "values": {"unscreened_plasma_energy_of_free_electrons_eV": 3.92, "lowest_plasmon_eV": 12.56, "interband_onset_eV": null, "reflectance_percent": {"450 nm": 66, "550 nm": 73, "633 nm": 75, "650 nm": 74}, "permittivity_at_633_nm": {"ε1": -22, "ε2": 30}, "interband_ε2": {"0.5 eV": 80, "0.75 eV": 77, "1 eV": 67, "1.25 eV": 56, "1.5 eV": 46, "2 eV": 28, "3 eV": 12, "5 eV": 7.8}, "plasmonic_quality_−ε1/ε2_at_633_nm": 0.72, "colour_CIELAB": {"L*": 88, "a*": -1, "b*": 5, "C*": 5}, "sunlight_absorbed_by_an_opaque_piece_percent": 28, "daylight_through_a_10_nm_film_percent": 16, "width_of_hyperbolic_range_eV": null, "absorption_of_a_small_sphere_in_water_um2_per_um3": {"400 to 700 nm": 12, "700 to 1350 nm": 2.7}, "mean_interband_ε2_from_800_to_2500_nm": 65}, "structure": {"cell": {"a": 4.863}, "sites": [["Pu", "1a", 0, 0, 0], ["Pb", "3c", 0, 0.5, 0.5]], "relaxed_in": "r²SCAN", "starting_structure": "a measured one from the Crystallography Open Database"}, "ground_state": {"method": "r²SCAN", "program": "dft", "energy_above_hull_meV_per_atom": 0, "magnetic_order": "antiferromagnetic"}, "notes_on_the_results": {"notes": ["The free electrons' plasma energy is 3.92 eV (4.0 along a, 4.0 along b and 3.7 along c). With the transitions between bands, the lowest plasmon lies at 12.56 eV, where the mean ε₁ rises through zero and ε₂, with the free electrons' part, is 0.58.", "The mean ε₂ of the transitions between bands is already over 1 at 0.3 eV, the lowest energy that is looked at, so no onset is given. A clear window, in which it stays under 1 just above the plasmon, is looked for only where the plasmon lies under 5 eV.", "The absorption of a small sphere of it in water has no strong, clear peak between 0.5 and 5 eV, but rises to 68 μm² per μm³ by 5 eV. The sphere's plasmon needs ε₁ near −3.5 and a small ε₂.", "These are the figures of the magnetic order that is given, and can change much with that order. The plasma energy and colour can be far off if the moments are false. Correlation, which makes the electrons of a narrow f band heavier, is left out, so the real plasma energies are probably lower. Its magnetic order, with its orbitals, has less symmetry than the structure, and so adds to any difference between polarisations. Domains, or warmth, would average that part out. r²SCAN misplaces the f levels of Pu, so the transitions from or to them are unreliable.", "The order of its spins splits polarisations that the structure makes alike, so its contrast between polarisations and any hyperbolic range may owe something to that order, and aren't given as values."]}, "run_times": {"this_property": ["r²SCAN single point with independent-particle optics (8 atoms, 384 k-points, 87 empty bands, spin-polarised): 57 min on 4 vCPUs (AMD EPYC)."]}}